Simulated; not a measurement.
{"formula": "Ge2As2Se5", "space_group": "P-3m1", "property": "Seebeck coefficient against doping and temperature", "of": {"carriers": "electrons"}, "method": {"name": "Boltzmann equation at a constant relaxation time, on HSE06's bands with spin–orbit coupling, as our own script fitted them to its levels and r²SCAN's", "program": "The DFT code and BoltzTraP2 26.3.1", "known_error": "In our tests on 16 doped crystals with gaps under 1 eV in r²SCAN, it missed 66 measured coefficients by 20 μV/K in the median, and nine in ten by under 70. Our checks add no k-points between the lines that a note describes, so a value can occasionally be off by several times what they show, above all where many bands cross near an edge, as in a supercell."}, "notes": ["Each mass is that of one parabolic band with as many electrons and the same conductivity or Seebeck coefficient. Those are of the electrons alone, and count the undoped crystal's own among them.", "The values without an axis are for grains of all orientations side by side.", "While one sign of carrier conducts, the coefficient depends on how the relaxation time changes with energy, and not on its length. The second set of values has scattering in proportion to the density of states, which in doped crystals missed measurements by more, nearly always falling short, and sometimes had the wrong sign.", "Doping only moves the Fermi level in the static crystal's bands, which is crude at 10²¹ per cm³. Phonon drag and polarons are left out, and whether the crystal can be so doped or so heated isn't calculated."], "caution": "Some of these results are doubtful; see the notes after them.", "structure": {"cell": {"a": 3.849, "c": 15.819}, "sites": [["Ge", "2d", "1/3", "2/3", 0.1059], ["As", "2c", 0, 0, 0.3195], ["Se", "1a", 0, 0, 0], ["Se", "2d", "1/3", "2/3", 0.408], ["Se", "2d", "1/3", "2/3", 0.7919]], "relaxed_in": "r²SCAN+rVV10", "starting_structure": "a calculated one from the Alexandria database"}, "values": {"net_doping_per_cm3": [1e+18, 1e+19, 1e+20, 1e+21], "seebeck_coefficient_microvolt_per_K": {"300 K": [-492, -296, -118, -56], "600 K": [-552, -382, -194, -101], "900 K": [-105, -392, -264, -135]}, "seebeck_coefficient_with_scattering_by_density_of_states_microvolt_per_K": {"300 K": [-434, -241, -97, -4], "600 K": [-524, -348, -167, -17], "900 K": [-195, -358, -204, -40]}, "seebeck_coefficient_by_axis_microvolt_per_K": {"a": {"300 K": [-492, -297, -119, -52], "600 K": [-552, -380, -191, -94], "900 K": [-138, -392, -256, -127]}, "c": {"300 K": [-487, -291, -109, -74], "600 K": [-552, -404, -227, -138], "900 K": [114, -391, -333, -178]}}, "conductivity_over_relaxation_time_1e18_per_ohm_m_s": {"300 K": [0.095, 0.92, 7.2, 60], "600 K": [0.07, 0.67, 6.1, 59], "900 K": [0.29, 0.67, 5.8, 57]}, "conductivity_over_relaxation_time_by_axis_1e18_per_ohm_m_s": {"a": {"300 K": [0.13, 1.3, 10, 76], "600 K": [0.097, 0.93, 8.4, 74], "900 K": [0.38, 0.9, 7.8, 72]}, "c": {"300 K": [0.021, 0.2, 1.5, 28], "600 K": [0.016, 0.15, 1.4, 27], "900 K": [0.11, 0.19, 1.7, 27]}}, "undoped_seebeck_coefficient_microvolt_per_K": {"300 K": -75, "600 K": 7, "900 K": -7}, "undoped_seebeck_coefficient_with_scattering_by_density_of_states_microvolt_per_K": {"300 K": -258, "600 K": -107, "900 K": -119}, "undoped_seebeck_coefficient_by_axis_microvolt_per_K": {"a": {"300 K": -62, "600 K": -21, "900 K": -44}, "c": {"300 K": -265, "600 K": 263, "900 K": 221}}, "undoped_conductivity_over_relaxation_time_1e18_per_ohm_m_s": {"300 K": 9.9e-06, "600 K": 0.018, "900 K": 0.29}, "undoped_conductivity_over_relaxation_time_by_axis_1e18_per_ohm_m_s": {"a": {"300 K": 1.4e-05, "600 K": 0.025, "900 K": 0.37}, "c": {"300 K": 1.9e-06, "600 K": 0.0054, "900 K": 0.12}}, "undoped_carriers_of_each_sign_per_cm3": {"300 K": 55000000000000.0, "600 K": 1.4e+17, "900 K": 2.5e+18}, "fermi_level_above_the_conduction_band_bottom_eV": {"300 K": [-0.09, -0.03, 0.05, 0.31], "600 K": [-0.24, -0.12, 0.02, 0.29], "900 K": [-0.32, -0.22, -0.03, 0.26]}, "conductivity_mass_in_electron_masses": {"300 K": [0.3, 0.31, 0.39, 0.47], "600 K": [0.42, 0.42, 0.47, 0.48], "900 K": [0.47, 0.47, 0.49, 0.5]}, "seebeck_mass_in_electron_masses": {"300 K": [0.99, 0.99, 0.95, 1.9], "600 K": [0.98, 0.98, 0.98, 1.8], "900 K": [1.1, 1.1, 1.2, 1.8]}, "highest_power_factor_over_relaxation_time_1e10_W_per_m_K2_s": {"300 K": 19, "600 K": 60, "900 K": 100}, "doping_at_that_power_factor_per_cm3": {"300 K": 1e+21, "600 K": 1e+21, "900 K": 1e+21}, "seebeck_coefficient_at_that_power_factor_microvolt_per_K": {"300 K": -56, "600 K": -101, "900 K": -135}, "with_a_coefficient_of_at_least_100_microvolt_per_K": {"highest_power_factor_over_relaxation_time_1e10_W_per_m_K2_s": {"300 K": 12}, "doping_at_that_power_factor_per_cm3": {"300 K": 5e+19}, "seebeck_coefficient_at_that_power_factor_microvolt_per_K": {"300 K": -174}}, "gap_of_these_bands_eV": 0.7}, "ground_state": {"method": "r²SCAN+rVV10", "program": "dft", "energy_above_hull_meV_per_atom": 98, "magnetic_order": "none"}, "notes_on_the_results": {"notes": ["The bands are r²SCAN's, corrected by a fit to HSE06's own levels at 49 k-points. Near the edges the fit misses a point that is left out of it by about 6 meV, on average.", "The bands have a gap of 0.70 eV, against a gap of 0.53 eV in r²SCAN with spin–orbit coupling.", "The sums count the calculated bands' states within 1.2 eV of the band edges, with BoltzTraP2's limit on the Fermi function's argument (fd._FD_XMAX) set to 60. For the second set, our script finds the mean squared velocity at each energy in bins of 0.005 meV, on up to eight randomly shifted k-meshes.", "BoltzTraP2 interpolated the bands from 3,175 k-points that symmetry leaves distinct, and misses further points near the edges by about 1 meV. The crystal's lattice planes lie up to 15.8 Å apart, so each k-point near a band edge was put on a line of 16 across the zone, at right angles to those planes. As a check, the sums were repeated with lines of half as many, and with a Fourier series that is smoother from one line to the next, each time with other random shifts. That changes the given tables of Seebeck coefficients and conductivities by 2% or less, with a coefficient's size taken as at least 86 μV/K and at most 500.", "The undoped crystal's own electrons and holes change the coefficient by 10 μV/K or more up to 10¹⁸ per cm³ at 600 K and up to 10¹⁹ at 900 K, and the second set's often at heavier doping and lower temperature too. Those values hang on the gap, and on giving electrons and holes the same relaxation time.", "The undoped values hang on the gap, and the coefficient above all on the assumption that electrons and holes have the same relaxation time. At 600 K the two sets disagree even in its sign, so the bands alone don't settle it. At 300 K they hold only for a perfect crystal, since a real one's defects can outnumber so few carriers.", "The highest power factor is sought among the dopings of 10¹⁷ to 10²¹ per cm³ that give the coefficient the carriers' own sign, and leave the Fermi level within 0.5 eV of the gap. At 300, 600 and 900 K it is still rising at one of those limits. At 300 K its coefficient is under 100 μV/K in size, so the carriers' own conduction of heat would leave a poor thermoelectric.", "The remaining notes are on the crystal's structure and ground state.", "At its size, the gap in r²SCAN+rVV10 is typically 20 to 40% too narrow, by our tests, and can be under half the real one."]}, "run_times": {"this_property": ["r²SCAN single point, 2 runs (9 atoms): 6 s (72 k-points) and 9 s (225 k-points) on 4 vCPUs (AMD EPYC).", "r²SCAN single point with band energies, 4 runs (9 atoms, 144 k-points): from 9 s (bands at 30 k-points) to 15 s (bands at 97 k-points) on 4 vCPUs (AMD EPYC), summing to 47 s.", "r²SCAN+SOC single point with band energies, 11 runs (9 atoms, 144 k-points): from 8 s (bands at 4 k-points) to 26 s (bands at 86 k-points) on 16 vCPUs (AMD EPYC), summing to 3.4 min.", "Gaussian-process model of a hybrid's correction to the bands, 4 runs: 3 to 5 s each on 4 vCPUs (AMD EPYC), summing to 15 s.", "HSE06+SOC single point with band energies, 4 runs (9 atoms, 36 k-points, light settings): from 1.7 min (bands at 9 k-points) to 2.5 min (bands at 12 k-points) on 16 vCPUs (AMD EPYC), summing to 8.2 min.", "r²SCAN+SOC single point with band energies, 25 runs (9 atoms, 144 k-points): from 25 s (bands at 106 k-points) to 1.7 min (bands at 105 k-points) on 16 vCPUs (Intel Xeon), summing to 26 min.", "BoltzTraP2, band interpolation and Boltzmann transport, 3 runs (9 atoms, 10 bands): from 69 s (1,599 irreducible k-points) to 2.4 min (3,175 irreducible k-points) on 4 vCPUs (AMD EPYC), summing to 5.4 min.", "Together these used 10 vCPU-hours."]}}